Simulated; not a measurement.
{"formula": "ZnAm6Si2S14", "space_group": "P3", "property": "Bader charges", "method": {"name": "r²SCAN, with Bader's analysis of the density", "program": "our DFT code", "known_error": "In our tests on over 100 crystals, our DFT code's and VASP's mean charges of an element differed by 0.01 e in the median, and by about 0.3 e at most, in perchlorates, where our DFT code's match a calculation with all the electrons."}, "notes": ["Sites are numbered by element in the order of the structure's list, and are given only where an element's atoms differ by 0.05 e or more.", "A Bader charge is not an oxidation state: in a salt it's usually smaller, and in an alloy it also counts how the atoms share the space.", "Our own script averages the atoms' charges, and gives any maximum of the density on a bond between two like atoms of a non-metal or metalloid to those atoms.", "Electrons between the atoms, as in an electride, count as an atom's unless the density has a maximum there.", "The values leave out spin–orbit coupling.", "The remaining notes are on the crystal's structure and ground state.", "Nearly all the compounds of Am from which the hull is built are copies of like elements' compounds, so a missing competing phase is likelier than usual.", "A partly filled 5f shell has several states in r²SCAN, and a calculation can end in one that is up to 0.1 eV per atom above the lowest, with another gap and another ranking of the magnetic orders. In our tests against measurement, r²SCAN bound trivalent americium too weakly, by about 0.8 eV for each Am atom, and tetravalent by 0.4. So it can make americium divalent where it really isn't.", "The ground state's moments on americium are the spins alone, without the orbital moments that spin–orbit coupling brings. In trivalent americium, the usual kind, the orbital moment cancels the spin, so americium may really have no moment.", "r²SCAN puts the filled 5f levels of americium too high and the empty ones too low, which can close a gap, and then makes its magnetic order unreliable.", "r²SCAN can give a metal moments that are too large, or that the real one lacks, and can choose the wrong order."], "caution": "The crystal's structure or ground state is in some doubt; see the notes after the results.", "structure": {"cell": {"a": 10.059, "c": 5.705}, "sites": [["Zn", "1a", 0, 0, 0.0134], ["Am", "3d", 0.1213, 0.3543, 0.2633], ["Am", "3d", 0.3551, 0.2311, 0.7619], ["Si", "1b", "1/3", "2/3", 0.68], ["Si", "1c", "2/3", "1/3", 0.1759], ["S", "1b", "1/3", "2/3", 0.0453], ["S", "1c", "2/3", "1/3", 0.5411], ["S", "3d", 0.0853, 0.2441, 0.7867], ["S", "3d", 0.1111, 0.5891, 0.5344], ["S", "3d", 0.2454, 0.1619, 0.267], ["S", "3d", 0.5242, 0.1108, 0.0304]], "relaxed_in": "r²SCAN", "starting_structure": "a guess, made by putting other elements into another crystal's structure, with its cell estimated from like compounds, by learned potentials and a fit to DFT's volumes"}, "values": {"mean_charges_e": {"Zn": 0.97, "Am": 1.79, "Si": 2.72, "S": -1.22}, "charges_of_unlike_sites_e": {"S1": -1.35, "S2": -1.36, "S3": -1.12, "S4": -1.28, "S5": -1.12, "S6": -1.28}, "mean_basin_volumes_Å3": {"Zn": 11.1, "Am": 19.8, "Si": 5.3, "S": 25.7}}, "ground_state": {"method": "r²SCAN", "program": "our DFT code", "energy_above_hull_meV_per_atom": 15, "magnetic_order": "ferromagnetic"}, "notes_on_the_results": {"notes": ["The remaining notes are on the crystal's structure and ground state.", "Spin–orbit coupling takes the ground state's density of states at the Fermi level from 0.43 to 0.69 per eV per atom. So large a change may come from a sharp peak, and is then unreliable."]}, "run_times": {"this_property": ["Our DFT code, r²SCAN single point with Bader charges (23 atoms, 225 k-points, spin-polarised): 6.8 min on 16 vCPUs (Intel Xeon)."]}}